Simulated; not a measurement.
{"material": "PtTeS on WS₂", "family": "stacked monolayers of transition-metal dichalcogenides", "design": {"first": "WS2", "second": "PtTeS"}, "what": "The band offsets of one monolayer on another. The barrier for an electron is the second sheet's conduction edge less the first's, and for a hole the first's valence edge less the second's. Where a sheet's two faces are of different elements, the one named last faces the other sheet. A polar sheet's free structure may be given either way up. No sheet's stability was tested. Structures are Cartesian, in Å.", "method": "Each free sheet is relaxed in r²SCAN+rVV10 within its structure type, after a rough relaxation in PBEsol. Its band edges against the vacuum are HSE06's, with r²SCAN's shift by spin–orbit coupling. A slightly strained common cell, relaxed in r²SCAN+rVV10, adds the dipole that joining makes. It stands for a twisted or incommensurate stack, on which the spacing and binding depend. The sheets' mixing of states and screening of each other are left out, as are excitons, and an alloy is one ordered cell. All is in VASP, without spin polarisation.", "check_against_measurements": {"summary": "Five measured barriers for electrons, all between dichalcogenides of Mo, W or Pt, were missed by 0.07 eV on average, and the difference between two that share a sheet by 0.13 eV, against 0.29 for predicting no change. Three are differences of excitons' energies that neglect their binding, so are probably too small (Baranowski 2017, Catanzaro 2023, Zhao 2024), one is converted from a valence offset (Li 2021, with Goryca 2019's gaps), and the only one from tunnelling spectra was missed by 0.26 eV (Zhang 2025). No polar sheet, no sheet of Zr, Hf or Pd, and no gap or binding energy was checked.", "properties": {"barrier for electrons": {"bar": "missed, with only five measured junctions and four independent changes, where it asks for six of each (their error in a change was 0.13 eV, against 0.29 for predicting none)", "least_change_taken_as_resolved": "0.3 eV"}}, "failed": {"barrier for holes": "an error in a change of 1.12 eV, against a bar of 0.35 and 1.07 for predicting no change, mostly through three doubtful measurements among nine"}}, "first": {"name": "WS2", "formula": "WS2", "structure_type": "trigonal prisms, like MoS₂", "edges_against_the_facing_vacuum_eV": {"r2SCAN": {"valence": -5.894, "conduction": -3.929}, "HSE06": {"valence": -6.093, "conduction": -3.777}, "HSE06_with_spin_orbit_shift": {"valence": -5.878, "conduction": -3.834}}, "edges_in_this_cell's_zone": ["K", "K"], "gap_eV": 2.044, "least_direct_gap_eV": 2.044, "vacuum_rise_from_far_to_facing_side_eV": -0.0, "before_relaxing": {"symbols": ["S", "W", "S"], "cell": [[3.1702, 0.0, 0.0], [-1.5851, 2.745474, 0.0], [0.0, 0.0, 17.166287]], "positions": [[0.0, 1.830316, 7.0], [0.0, 0.0, 8.583144], [0.0, 1.830316, 10.166287]]}, "relaxed": {"symbols": ["S", "W", "S"], "cell": [[3.173337, 0.0, 0.0], [-1.586668, 2.74819, 0.0], [0.0, 0.0, 17.126216]], "positions": [[-0.0, 1.832127, 7.0], [-0.0, 0.0, 8.563108], [-0.0, 1.832127, 10.126216]]}}, "second": {"name": "PtTeS", "formula": "PtTeS", "structure_type": "octahedra, like CdI₂", "edges_against_the_facing_vacuum_eV": {"r2SCAN": {"valence": -6.576, "conduction": -5.498}, "HSE06": {"valence": -6.78, "conduction": -5.339}, "HSE06_with_spin_orbit_shift": {"valence": -6.597, "conduction": -5.367}}, "edges_in_this_cell's_zone": ["Γ", "K"], "gap_eV": 1.23, "least_direct_gap_eV": 1.786, "vacuum_rise_from_far_to_facing_side_eV": 1.621, "before_relaxing": {"symbols": ["S", "Pt", "Te"], "cell": [[3.4463, 0.0, 0.0], [-1.72315, 2.984583, 0.0], [0.0, 0.0, 17.243592]], "positions": [[-0.0, 1.989722, 7.0], [0.0, 0.0, 8.359818], [1.72315, 0.994861, 10.243592]]}, "relaxed": {"symbols": ["S", "Pt", "Te"], "cell": [[3.755893, 0.0, 0.0], [-1.877947, 3.252699, 0.0], [0.0, 0.0, 16.6527]], "positions": [[-0.0, 2.168466, 7.0], [-0.0, 0.0, 8.208981], [1.877947, 1.084233, 9.6527]]}}, "alignment": "type II, with electrons in PtTeS and holes in WS₂, 0.63 eV apart", "barriers_from_first_into_second_eV": {"electron": -1.415, "hole": 0.6}, "stack": {"principal_strains": [[0.0126, 0.0126], [-0.0121, -0.0121]], "spacing_A": 3.362, "rigid_binding_meV_per_A2": 16.3, "rise_of_second_sheet_by_the_dipole_eV": 0.119, "before_relaxing": {"symbols": ["S", "W", "S", "S", "W", "S", "S", "W", "S", "S", "W", "S", "S", "Pt", "Te", "S", "Pt", "Te", "S", "Pt", "Te"], "cell": [[6.426526, 0.0, 0.0], [-3.213262, 5.565534, 0.0], [0.0, 0.0, 23.180916]], "positions": [[-0.0, 1.855179, 7.0], [0.0, 0.0, 8.563108], [-0.0, 1.855179, 10.126216], [-1.606631, 4.637946, 7.0], [-1.606631, 2.782767, 8.563108], [-1.606631, 4.637946, 10.126216], [3.213263, 1.855179, 7.0], [3.213263, 0.0, 8.563108], [3.213263, 1.855179, 10.126216], [1.606631, 4.637946, 7.0], [1.606632, 2.782767, 8.563108], [1.606631, 4.637946, 10.126216], [2.452175, 0.17, 13.528216], [3.523263, 2.025178, 14.737197], [1.381087, 2.025178, 16.180916], [-0.761088, 2.025178, 13.528216], [0.31, 3.880356, 14.737197], [-1.832175, 3.880357, 16.180916], [2.452175, 3.880356, 13.528216], [0.31, 0.17, 14.737197], [4.59435, 0.17, 16.180916]]}, "relaxed": {"symbols": ["S", "W", "S", "S", "W", "S", "S", "W", "S", "S", "W", "S", "S", "Pt", "Te", "S", "Pt", "Te", "S", "Pt", "Te"], "cell": [[6.426526, 0.0, 0.0], [-3.213262, 5.565534, 0.0], [0.0, 0.0, 23.168523]], "positions": [[0.001341, 1.855258, 7.0], [0.0003, -0.000561, 8.550672], [0.006662, 1.854709, 10.095363], [-1.606495, 4.637706, 7.001366], [-1.605892, 2.782366, 8.5514], [-1.607667, 4.63522, 10.104048], [3.213872, 1.85551, 7.00169], [3.212104, 0.000787, 8.55159], [3.214837, 1.855908, 10.106697], [1.60651, 4.638614, 7.00095], [1.608302, 2.783866, 8.550778], [1.602493, 4.641903, 10.101141], [2.454036, 0.172673, 13.460787], [3.522344, 2.024798, 14.694995], [1.378888, 2.025312, 16.168523], [-0.770158, 2.025849, 13.467456], [0.308914, 3.880201, 14.689611], [-1.831124, 3.882279, 16.16753], [2.454908, 3.874278, 13.462858], [0.309513, 0.16941, 14.688509], [4.59589, 0.16855, 16.168177]]}}, "run_times": ["r²SCAN+rVV10 relaxation of a free sheet in VASP, on 10×10 k-points (3 atoms): 177 s on 16 vCPUs (AMD EPYC).", "r²SCAN and HSE06 bands of a free sheet in VASP, on 18×18 k-points (3 atoms): 328 s on 16 vCPUs (AMD EPYC).", "r²SCAN bands of a free sheet with spin–orbit coupling in VASP, on 36×36 k-points (3 atoms): 400 s on 16 vCPUs (AMD EPYC).", "r²SCAN+rVV10 relaxation of a free sheet in VASP, on 8×8 k-points (3 atoms): 341 s on 16 vCPUs (Intel Xeon).", "r²SCAN and HSE06 bands of a free sheet in VASP, on 12×12 k-points (3 atoms): 122 s on 16 vCPUs (AMD EPYC).", "r²SCAN bands of a free sheet with spin–orbit coupling in VASP, on 24×24 k-points (3 atoms): 206 s on 16 vCPUs (Intel Xeon).", "r²SCAN+rVV10 search for the stack's spacing in VASP, on 4×4 k-points (21 atoms): 387 s on 16 vCPUs (AMD EPYC).", "r²SCAN+rVV10 relaxation of the stack in VASP, on 4×4 k-points (21 atoms): 464 s on 16 vCPUs (AMD EPYC).", "r²SCAN+rVV10 energy and dipole of the stack in VASP, on 4×4 k-points (21 atoms): 299 s on 16 vCPUs (AMD EPYC).", "r²SCAN+rVV10 energy and dipole of the stack's lower sheet in VASP, on 4×4 k-points (12 atoms): 120 s on 16 vCPUs (AMD EPYC).", "r²SCAN+rVV10 energy and dipole of the stack's upper sheet in VASP, on 4×4 k-points (9 atoms): 95 s on 16 vCPUs (AMD EPYC)."]}